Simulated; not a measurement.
{"formula": "SrRuO3", "space_group": "P6_3/mmc", "property": "altermagnetism and spin splitting", "method": {"name": "r²SCAN", "program": "dft", "known_error": "Its classing of a given order agreed with a second analysis for all 137 antiferromagnets in our tests, and r²SCAN overstated the largest splitting by 40% in the one metal that we set against photoemission (Yang et al., arXiv:2405.12575)."}, "notes": ["These values belong to the calculated collinear order, which may well not be the real one, and another order would have others.", "A mean splitting is over a k-mesh with points where symmetry allows no splitting, which in our tests made it typically 5% too low, and can hide most of a small one.", "The remaining notes are on the crystal's structure and ground state.", "Without a U, r²SCAN can turn an insulating oxide or halide with moments into a metal.", "r²SCAN can give a metal moments that are too large, or that the real one lacks, and can choose the wrong order."], "caution": "The crystal's structure or ground state is in some doubt; see the notes after the results.", "values": {"is_altermagnet": true, "largest_spin_moment_within_a_sphere_μB": 0.78, "wave_type": "g", "mean_splitting_in_the_top_1_eV_of_filled_states_eV": 0.018, "mean_splitting_in_the_bottom_1_eV_of_empty_states_eV": 0.003, "largest_splitting_in_those_filled_states_eV": 0.133, "largest_spin_polarisation_of_a_current_percent": 0, "is_clearly_below_other_sorts_of_order": null, "best_other_order_less_best_altermagnet_meV_per_magnetic_atom": 28}, "measured": ["Measured on SrRuO3 (perovskite, Pnma): ordered moment 1.4 μB (for Ru, neutron diffraction)."], "structure": {"cell": {"a": 5.584, "c": 9.354}, "sites": [["Sr", "2a", 0, 0, 0], ["Sr", "2c", "1/3", "2/3", 0.25], ["Ru", "4f", "1/3", "2/3", 0.6188], ["O", "6g", 0.5, 0, 0], ["O", "6h", 0.8295, 0.659, 0.25]], "relaxed_in": "r²SCAN", "starting_structure": "a calculated one from the Open Quantum Materials Database"}, "ground_state": {"method": "r²SCAN", "program": "dft", "energy_above_hull_meV_per_atom": 44, "magnetic_order": "antiferromagnetic"}, "notes_on_the_results": {"notes": ["In the calculated order, spins are opposed in all of the Ru–Ru pairs at 2.45 Å. The real crystal's pattern can be another.", "It is an altermagnet, of g-wave type. No translation or inversion takes one spin's atoms to the other's, but a sixfold screw rotation does. So the two spins' bands are split, with a sign that changes across four surfaces through Γ. Of the orders that were searched, the best that isn't an altermagnet lies 28 meV per Ru higher. An order that alternates from cell to cell is no altermagnet. For each of the 3 distinct ways to double the cell, the one that is most like this order was also run, with no atom moved from this order's own relaxed structure. The lowest of those, which alternates across the (100) planes, lies 40 meV per Ru higher. The energy that is given for the best other order counts the lowest of the doubled cells too.", "The splittings leave out spin–orbit coupling, and are between each band and the same band of the other spin at its k-point. The largest splitting found in the top 1 eV of the filled states is 0.13 eV, between −0.75 and −0.62 eV from the Fermi level, at a point near k = (0.22, 0, 0.18). Bands are paired in order of energy, which understates a splitting where they cross. By its symmetry, a current is unpolarised in every direction. Here k is in the reciprocal axes of the conventional cell.", "The remaining notes are on the crystal's structure and ground state.", "The crystal lies 44 meV per atom above another structure of this formula, one from the Materials Project in space group Pnma.", "The ground state leaves out spin–orbit coupling, which is strong on Ru, and can change or remove the moments, and with them the order and any gap."]}, "run_times": {"this_property": ["r²SCAN single point, 4 runs (spin-polarised): from 10 s (20 atoms, 192 k-points) to 37 s (40 atoms, 96 k-points) on 16 vCPUs (AMD EPYC), summing to 1.8 min."]}}